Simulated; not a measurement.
{"formula": "TaVPd6", "space_group": "P4/mmm", "property": "magnetic moments under pressure", "method": {"name": "r²SCAN, from cells of slightly less and more volume with the shape and atoms relaxed, at 0 K", "program": "dft", "known_error": "In our tests of r²SCAN on three strongly magnetic metals, the net moment's fall with pressure was within 12% of the measured one in two of them, but three times too small in YFe₂, and in 29 crystals whose d ln m/d ln V was 1 or more, another meta-GGA found no magnetic order in half, and typically differed by a factor of two in the rest."}, "notes": ["The values leave out spin–orbit coupling.", "The remaining notes are on the crystal's structure and ground state.", "r²SCAN can give a metal moments that are too large, or that the real one lacks, and can choose the wrong order."], "caution": "Some of these results are doubtful; see the notes after them.", "values": {"log_moment_slope_with_log_volume": 0.67, "hydrostatic_bulk_modulus_GPa": 195}, "structure": {"cell": {"a": 5.571, "c": 3.88}, "sites": [["Ta", "1a", 0, 0, 0], ["V", "1c", 0.5, 0.5, 0], ["Pd", "2f", 0, 0.5, 0], ["Pd", "4k", 0.2468, 0.2468, 0.5]], "relaxed_in": "r²SCAN", "starting_structure": "a calculated one from the Alexandria database"}, "ground_state": {"method": "r²SCAN", "program": "dft", "energy_above_hull_meV_per_atom": 4, "magnetic_order": "antiferromagnetic"}, "notes_on_the_results": {"notes": ["With 2% less and more volume (steps of 0.02 in ln V), and the shape and atoms relaxed, in the same magnetic order, the pressure changes by +4.11 and −3.68 GPa, which is a bulk modulus of 195 GPa. Each 1% of volume changes a by 0.35% and c by 0.29%.", "The integral of the spin density's size, which is 0.35 μB per atom, changes by −1.32% when squeezed and by +1.34% when stretched, so d ln m/d ln V is 0.67.", "Its elastic constants didn't settle whether the structure is mechanically stable, and these results are for it with its symmetry kept."]}, "run_times": {"this_property": ["r²SCAN relaxation in a fixed cell, 8 runs (16 atoms, 420 k-points, spin-polarised): from 49 s to 97 s (both of those: 1 step) on 16 vCPUs, summing to 10 min."]}}